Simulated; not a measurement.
{"formula": "Ag7AsS6", "space_group": "P2_13", "property": "relaxed structure and ground state", "method": {"name": "vdW-DF3-opt2", "program": "VASP 6.6.1", "in_general": "The crystal is relaxed with density functional theory in VASP, a plane-wave PAW code, using vdW-DF3-opt2, a nonlocal van der Waals functional, with spin. DFT starts from a learned potential's guess (PET-MAD or PET-OMat) where that lies near the starting structure, and from the starting structure too where the guess goes far. A few collinear magnetic orders are tried wherever a moment survives, and the relaxation keeps the starting symmetry unless such an order lowers it. All this is at 0 K, for perfectly ordered crystals, without zero-point energy, spin–orbit coupling or a Hubbard U. VASP gives the energies, forces and stresses, and our own optimiser moves the atoms and the cell, with the stress corrected for the finite cutoff."}, "values": {"volume_Å3_per_atom": 20.39, "density_g_per_cm3": 5.95, "formation_energy_eV_per_atom": -0.08, "band_gap_eV": 0.38, "least_direct_gap_eV": 0.38, "magnetic_order": "none"}, "structure": {"cell": {"a": 10.452}, "sites": [["Ag", "4a", 0.3462, 0.3462, 0.3462], ["Ag", "12b", 0.0095, 0.281, 0.0089], ["Ag", "12b", 0.0753, 0.9009, 0.736], ["As", "4a", 0.7487, 0.7487, 0.7487], ["S", "4a", 0.2136, 0.2136, 0.2136], ["S", "4a", 0.4793, 0.4793, 0.4793], ["S", "4a", 0.8716, 0.8716, 0.8716], ["S", "12b", 0.1269, 0.1202, 0.8641]], "relaxed_in": "vdW-DF3-opt2", "starting_structure": "a measured one from the Crystallography Open Database", "before_relaxation": {"space_group": "P2_13", "cell": {"a": 10.475}, "sites": [["Ag", "4a", 0.354, 0.354, 0.354], ["Ag", "12b", 0.009, 0.2733, 0.0185], ["Ag", "12b", 0.0746, 0.9034, 0.7349], ["As", "4a", 0.7527, 0.7527, 0.7527], ["S", "4a", 0.2202, 0.2202, 0.2202], ["S", "4a", 0.4868, 0.4868, 0.4868], ["S", "4a", 0.8736, 0.8736, 0.8736], ["S", "12b", 0.1234, 0.1279, 0.8575]]}}, "measured": ["Measured at an unlisted temperature: a = 10.475 Å (Pertlik, Journal of Solid State Chemistry, 1994; COD 9012202). The relaxed volume is 0.7% smaller. In the measured cell, the relaxed fractional coordinates put every atom within 0.15 Å of its measured place."], "notes_on_the_results": {"notes": ["Relaxed Ag₇AsS₆: space group P2_13, 56 atoms in the primitive cell, 20.39 Å³ per atom, 5.95 g/cm³", "Neighbours: Ag1 has 2 S at 2.40 and 2.41 Å (180° apart) and 3 Ag at 2.94 Å. Ag2 has 4 S (3 at 2.50 to 2.57 and 1 at 3.10 Å) and 4 Ag (1 at 2.96, 1 at 2.99 and 2 at 3.25 Å). Ag3 has 4 S at 2.52 to 2.76 Å and 3 Ag (1 at 2.94, 1 at 2.96 and 1 at 2.99 Å) [AgS₄, with angles of 90 to 136°]. As has 4 S (3 at 2.21 and 1 at 2.22 Å) [AsS₄ tetrahedron]. S1 has 7 Ag (1 at 2.40, 3 at 2.52 and 3 at 3.10 Å). S2 has 7 Ag (1 at 2.41, 3 at 2.53 and 3 at 2.76 Å). S3 and S4 have 1 As at 2.21 to 2.22 Å and 3 Ag at 2.50 to 2.71 Å.", "Formation energy: −0.080 eV per atom, from fcc Ag (space group Fm-3m), grey As (space group R-3m) and orthorhombic S₈ (space group Fddd).", "Magnetism: no moments survive from a start with parallel spins.", "Band gap (vdW-DF3-opt2): 0.38 eV, direct, at Γ."]}, "run_times": {"this_calculation": ["The learned potential PET-MAD, first guess at the structure, which DFT may not use (56 atoms): 13 s on 4 vCPUs (AMD EPYC).", "VASP, vdW-DF3-opt2 single point, 3 runs (56 atoms): from 6.4 min (3×3×3 k-mesh) to 17 min (16 k-points) on 32 vCPUs, summing to 30 min.", "The learned potential PET-OMat, finite-difference Hessian to precondition DFT's relaxation (56 atoms): 21 s on 4 vCPUs (Intel Xeon).", "VASP, vdW-DF3-opt2 relaxation (56 atoms, 3×3×3 k-mesh, 5 steps): 56 min on 32 vCPUs (Intel Xeon).", "VASP, vdW-DF3-opt2 single point with band energies (56 atoms, 3×3×3 k-mesh, bands at 45 k-points): 43 min on 32 vCPUs (AMD EPYC).", "Together these used 69 vCPU-hours."]}}